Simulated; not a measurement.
{"formula": "SrSnO3", "space_group": "Pnma", "property": "point defect", "of": {"defect": "F on O's site", "site": ["O", "4c", 0.4865, 0.25, 0.5673]}, "method": {"name": "HSE06 supercell at one k-point, with the atoms held where r²SCAN left them after a search in PBEsol, and corrected for its size", "program": "VASP 6.6.1, with our DFT code for the band gap and the permittivities, and pydefect 0.10.1 for the correction", "known_error": "Twenty donors' levels were 0.13 eV from measured ones on average, but the eight deeper than 0.1 eV were 0.3 off and the worst 1.2."}, "notes": ["Charges from +1 to −1 were calculated, in a supercell of 80 atoms whose images lie 11.4 Å apart. There, at one mean-value k-point, away from Γ, VASP relaxed nine defect structures with PBEsol, and then, with r²SCAN, the best at each charge that the defect held. A relaxation stops, often at its first step in the second functional, once it is predicted to gain under 4 meV more in the first or 8 meV in the second, and that gain is counted. One that runs out of steps may have up to 50 meV left. The size correction (after Kumagai and Oba) uses a static permittivity of 14.5 to 17.0 by axis. Of two sites it is on the one that is lowest at a charge of +1, by 0.01 eV in PBEsol. Its other charges were started only there, and on another site its levels may differ.", "Only the nearest neighbours are listed, so longer bonds may be left out.", "The remaining notes are on the crystal's structure and ground state.", "The gap in r²SCAN is typically 20 to 30% too narrow, by our tests."], "caution": "Some of these results are doubtful; see the notes after them.", "structure": {"cell": {"a": 5.73, "b": 8.087, "c": 5.721}, "sites": [["Sr", "4c", 0.0268, 0.25, 0.4944], ["Sn", "4a", 0, 0, 0], ["O", "4c", 0.4865, 0.25, 0.5673], ["O", "8d", 0.2178, 0.5354, 0.7174]], "relaxed_in": "r²SCAN", "starting_structure": "a measured one from the Crystallography Open Database"}, "values": {"host_band_gap_eV": 3.53, "stable_charges": [1, 0], "further_charges_may_be_stable": true, "transition_levels": [{"charges": "+1/0", "above_valence_band_eV": 3.51, "below_conduction_band_eV": 0.02, "kind": "shallow donor"}]}, "ground_state": {"method": "r²SCAN", "program": "our DFT code", "energy_above_hull_meV_per_atom": 0, "magnetic_order": "none"}, "notes_on_the_results": {"notes": ["VASP then ran HSE06 on two of the defect's structures and on the perfect cell, with the atoms held. Those are the states that were stable in r²SCAN or might become so, and the hybrid hasn't tested any other charge. The valence-band top is the perfect cell's highest level, moved by r²SCAN's step from its k-point to the true top, and the gap of 3.5 eV is HSE06's by our DFT code. These values leave out spin–orbit coupling, which hardly changes the ground state's gap.", "As the Fermi level rises through the gap, the defect's charge goes from +1 to 0. (+1/0) is shallow: no deeper state of its electron was found, and a hydrogen-like model with a calculated band mass of 0.36 free-electron masses binds it by roughly 0.02 eV. No negative state was found to be stable in the gap.", "Counting from the valence-band top, the study from r²SCAN's energies, in the same gap, has (+1/0) shallow, about 0.02 eV from the conduction-band bottom by a hydrogen-like model.", "At a charge of +1, it has 2 Sn at 2.20 Å and 3 Sr at 2.57 to 3.16 Å, where O had 2 Sn at 2.06 Å and 3 Sr at 2.52 to 3.12 Å.", "In HSE06 some of the charge is in a band at a charge of 0, so that state is left out.", "At a charge of −1 the extra electrons spread widely from each of the search's usual starting structures that settled in PBEsol, whose conduction band lies too low. So four distorted starting structures were relaxed again at a k-point where that band lies 0.76 eV higher. None gave a settled structure with those electrons localised in the gap. A DX centre isn't ruled out.", "These further numbers aren't settled. A state at a charge of 0 isn't counted, since some of the charge is in a band. If it is counted, then by HSE06's own states, at +1 and 0, (+1/0) lies 0.37 eV inside the conduction band. The energy of so spread an electron depends on the cell. At its one k-point, the perfect crystal's lowest empty level lies 0.72 eV above the conduction-band bottom, and the electron gains up to 0.12 eV by exchange with itself.", "A shallow level's depth isn't the hybrid's own, since the model takes its mass and permittivity from the study in r²SCAN. HSE06 often makes so wide a gap too narrow, by a few tenths of an eV or, in the widest, by over 2 eV, so levels may lie further from one edge or both than is given, and one just inside the true gap may be missed."]}, "run_times": {"this_property": ["Our DFT code, r²SCAN single point (20 atoms, 36 k-points): 25 s on 4 vCPUs (Intel Xeon Platinum 8259CL).", "Our DFT code, HSE06 single point (20 atoms, 32 k-points): 49 s on 16 vCPUs (AMD EPYC).", "Our DFT code, r²SCAN single point with band energies (20 atoms, 64 k-points, bands at 4 k-points): 11 s on 16 vCPUs (AMD EPYC).", "Our DFT code, r²SCAN DFPT Γ-point phonons, permittivity and Born charges with their ground state (20 atoms, 72 k-points, further k-points of its own for the field's response): 73 s on 16 vCPUs (Intel Xeon).", "pydefect, finite-size charge corrections, 10 runs: 2 to 3 s each on 4 vCPUs, summing to 21 s.", "Its runs, timed or not, include those on the perfect crystal, and the semilocal search for the defect's structures."]}}